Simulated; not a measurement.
{"formula": "KCoNpN3", "space_group": "P-1", "property": "effective masses", "method": {"name": "r²SCAN without spin–orbit coupling or phonons, as the bare bands' conductivity masses, averaged over each edge's carriers at 300 K", "program": "The DFT code and BoltzTraP2 26.3.1", "known_error": "We have no test on magnets or on f bands, whose masses depend strongly on the functional."}, "notes": ["A carrier's mass is the harmonic mean over directions.", "The distance to the next band is the least at one k-point, among the states within 0.1 eV of the edge.", "The moments are held in their order, which a real crystal may have lost at 300 K. Another order, even of nearly the same energy, can halve or double a heavy mass.", "Values are capped at 50 mₑ. A heavier mass is only rough, and the interpolation's noise can make it far too light.", "In reality an actinide's 5f bands are much changed by spin–orbit coupling and by correlation, which are left out, so the figures for any edge that is made of them are only a rough guide.", "The remaining notes are on the crystal's structure and ground state.", "One of its competing phases is an azide, and r²SCAN makes azides too stable beside N₂. So an azide can seem stable though the real one would release energy by giving off N₂.", "A partly filled 5f shell has several states in r²SCAN, and a calculation can end in one that is up to 0.1 eV per atom above the lowest, with another gap and another ranking of the magnetic orders. An order of the 5f electrons can distort a crystal far more here than it really does: in our tests it strained a cubic one by 3.5%.", "The ground state's moments on neptunium are the spins alone, without the orbital moments that spin–orbit coupling brings. The real moments on neptunium, and their order, may be quite different, or they may vanish.", "r²SCAN puts the filled 5f levels of neptunium too high and the empty ones too low, so the real gap may be much wider than r²SCAN's.", "r²SCAN can choose the wrong magnetic order, or give one to a crystal that really has none.", "r²SCAN puts the magnetic metals Cr, Fe and Co too low in energy beside many of their compounds, so this crystal's energy above the hull may be too high."], "caution": "Some of these results are doubtful; see the notes after them.", "structure": {"cell": {"a": 3.457, "b": 7.607, "c": 7.993, "alpha": 75.17, "beta": 89.35, "gamma": 87.03}, "sites": [["K", "2i", 0.2345, 0.1938, 0.2771], ["Co", "2i", 0.2417, 0.073, 0.9044], ["Np", "2i", 0.2675, 0.6642, 0.3408], ["N", "2i", 0.1962, 0.1615, 0.6572], ["N", "2i", 0.269, 0.8455, 0.0554], ["N", "2i", 0.2862, 0.5212, 0.6388]], "relaxed_in": "r²SCAN", "starting_structure": "a calculated one from the Alexandria database"}, "values": {"electron_mass_mₑ": 1.2, "electron_masses_by_direction_mₑ": {"along a": 0.47, "at 2° from [01−1]": 2.8, "at 3° from [011]": "over 50"}, "electron_density_of_states_mass_mₑ": 3.2, "effective_density_of_conduction_states_at_300_K_per_cm3": 1.4e+20, "distance_to_the_next_conduction_band_of_its_spin_eV": 0.22, "hole_mass_mₑ": 1.0, "hole_masses_by_direction_mₑ": {"at 4° from the normal to the bc plane": 0.37, "at 4° from [01−1]": 4.5, "at 4° from [011]": "over 50"}, "hole_density_of_states_mass_mₑ": 3.3, "effective_density_of_valence_states_at_300_K_per_cm3": 1.5e+20, "distance_to_the_next_valence_band_of_its_spin_eV": 0.32}, "ground_state": {"method": "r²SCAN", "program": "dft", "energy_above_hull_meV_per_atom": 81, "magnetic_order": "antiferromagnetic"}, "notes_on_the_results": {"notes": ["Electrons: 0.47 mₑ along a, 2.84 at 2° from [01−1] and 100 at 3° from [011], with a harmonic mean of 1.20. Their density-of-states mass, with all bands and valleys, is 3.22 mₑ. At the edge's own wavevector, the next band of its spin lies 0.41 eV higher. Among the states within 0.1 eV of the edge, that vertical distance falls to about 0.22 eV.", "Holes: 0.37 mₑ at 4° from the normal to the bc plane, 4.46 at 4° from [01−1] and 280 at 4° from [011], with a harmonic mean of 1.01. Their density-of-states mass, with all bands and valleys, is 3.30 mₑ. At the edge's own wavevector, the next band of its spin lies 0.42 eV lower. Among the states within 0.1 eV of the edge, that vertical distance falls to about 0.32 eV.", "The gap of these bands, 0.11 eV, is well under HSE06's, 0.56, so their edges may be other states than the real ones, or have other shapes.", "The real crystal may be a metal, without these band edges.", "The magnetic cell is twice as large as the crystal's primitive cell. That folds the bands, so the next band can be the same one, brought from another wavevector.", "The remaining notes are on the crystal's structure and ground state.", "The crystal's relaxation began in space group P2_1/m with 12 atoms in the primitive cell, and didn't keep that symmetry.", "Against the structure on which the magnetic orders were first compared, the lowest one's relaxation strains the crystal by up to 2.9% and shifts atoms by up to 0.19 Å."]}, "run_times": {"this_property": ["r²SCAN single point with band energies, 6 runs (24 atoms, 96 k-points, spin-polarised): from 96 s (bands at 1 k-point) to 7.7 min (bands at 300 k-points) on 16 vCPUs (Intel Xeon), summing to 23 min.", "BoltzTraP2, band interpolation and Boltzmann transport (24 atoms, 12 bands, 598 irreducible k-points): 8 s on 4 vCPUs (AMD EPYC).", "Together these used 6.1 vCPU-hours."]}}